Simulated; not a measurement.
{"formula": "ErPdBi", "space_group": "F-43m", "property": "relaxed structure and ground state", "method": {"name": "MS2", "program": "VASP 6.6.1", "in_general": "The crystal is relaxed with density functional theory in VASP, a plane-wave PAW code, using MS2, a meta-GGA functional, with spin. DFT starts from a learned potential's guess (PET-MAD or PET-OMat) where that lies near the starting structure, and from the starting structure too where the guess goes far. A few collinear magnetic orders are tried wherever a moment survives, and the relaxation keeps the starting symmetry unless such an order lowers it. All this is at 0 K, for perfectly ordered crystals, without zero-point energy, spin–orbit coupling, a Hubbard U or long-range dispersion forces. VASP gives the energies, forces and stresses, and our own optimiser moves the atoms and the cell, with the stress corrected for the finite cutoff. In our tests, runs on one structure settled in states up to 0.17 eV per atom apart, and volumes were up to 8% too small.", "caveats": ["Holding 4f in the core can leave false steps in formation energy against La and Lu, which keep it in the valence. We haven't measured them in MS2. A frozen 4f shell overstates the lanthanides' contraction. In our r²SCAN tests against measured cells, insulators' volumes were typically 2% too large with Pr or Nd and 1 to 2% too small with Dy to Tm, against 0.5% too large with Y, La or Lu.", "Our PAW files hold the 4f electrons of Er in the core, as those of a trivalent ion, so its 4f moments and levels are left out unless a method treats that shell by name."]}, "notes": ["Er is calculated as trivalent, with its 4f electrons held in the core, so their moment and levels are left out.", "Holding 4f in the core can leave false steps in formation energy against La and Lu, which keep it in the valence. We haven't measured them in MS2. A frozen 4f shell overstates the lanthanides' contraction. In our r²SCAN tests against measured cells, insulators' volumes were typically 2% too large with Pr or Nd and 1 to 2% too small with Dy to Tm, against 0.5% too large with Y, La or Lu."], "structure": {"cell": {"a": 6.581}, "sites": [["Er", "4a", 0, 0, 0], ["Pd", "4c", 0.25, 0.25, 0.25], ["Bi", "4b", 0.5, 0.5, 0.5]], "relaxed_in": "MS2", "starting_structure": "a calculated one from the Materials Project", "before_relaxation": {"space_group": "F-43m", "cell": {"a": 6.642}, "sites": [["Er", "4a", 0, 0, 0], ["Pd", "4c", 0.25, 0.25, 0.25], ["Bi", "4b", 0.5, 0.5, 0.5]]}}, "values": {"volume_Å3_per_atom": 23.75, "density_g_per_cm3": 11.25, "formation_energy_eV_per_atom": -0.967, "band_gap_eV": 0.0, "magnetic_order_without_4f_moments": "none"}, "notes_on_the_results": {"notes": ["Relaxed ErPdBi: space group F-43m, 3 atoms in the primitive cell, 23.75 Å³ per atom, 11.25 g/cm³", "Neighbours: Er has 4 Pd at 2.85 Å and 6 Bi at 3.29 Å. Pd has 4 Bi at 2.85 Å and 4 Er at 2.85 Å. Bi has 4 Pd at 2.85 Å and 6 Er at 3.29 Å.", "Formation energy: −0.967 eV per atom, from hcp Er (space group P6_3/mmc), fcc Pd (space group Fm-3m, ferromagnetic in MS2, unlike the real metal) and rhombohedral Bi (space group R-3m).", "Magnetism: no moments. No lower state came from starting with parallel spins. Er's 4f moment is left out, since its 4f electrons are held in the core.", "Band gap (MS2): none, or under 0.05 eV, as the valence and conduction bands touch or nearly do. The density of states at the Fermi level, averaged over about 0.1 eV, is under 0.02 per eV per atom."]}, "run_times": {"this_calculation": ["The learned potential PET-OMat, first guess at the structure, which DFT may not use (3 atoms): 15 s on 4 vCPUs (AMD EPYC).", "VASP, MS2 single point, 3 runs (3 atoms, light settings): from 30 s (7×7×7 k-mesh) to 67 s (7×7×7 k-mesh, spin-polarised) on 4 vCPUs (Intel Xeon), summing to 2.4 min.", "The learned potential PET-OMat, finite-difference Hessian to precondition DFT's relaxation, 2 runs (3 atoms): 7 to 10 s each on 4 vCPUs.", "VASP, MS2 relaxation, 2 runs (3 atoms, 3 steps): 80 s (7×7×7 k-mesh) and 3.8 min (12×12×12 k-mesh) on 4 vCPUs (Intel Xeon).", "VASP, MS2 single point with band energies (3 atoms, 9×9×9 k-mesh, bands at 256 k-points): 4.2 min on 4 vCPUs (Intel Xeon).", "Together these used 49 vCPU-minutes."]}}